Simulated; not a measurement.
{"formula": "Y4Sn2Sb", "space_group": "I-42d", "property": "orbital make-up of the electronic states", "method": {"name": "r²SCAN, with Löwdin's projections of the states", "program": "our DFT code", "known_error": "In our tests on 61 crystals, our DFT code and VASP agreed within 0.05 eV on a centre and 1 point on a share nine times in ten, but another choice of orbitals often changes a share by 10 to 60% of itself, and typically moves a centre by 0.1 eV, or by 0.3 for an early metal's d and 0.7 for a metal's p."}, "notes": ["Our DFT code projects the states on free atoms' orbitals, made orthogonal by Löwdin's method, and our own script averages over energy, so counts and shares are approximate.", "A shell's centre is the mean energy of the middle 80% of its filled states, over all its element's atoms, and its marks are the means around their 10% and 90% points. Its count includes its share of the bonds, so a formally empty shell has one too.", "Energies are from the Fermi level, and states are counted down to −17 eV. A shell may have gaps between its marks, so its centre is a mean and needn't be a level. Weight in a distant band can pull a mark far out, and the centre too.", "Densities of states are of both spins, and are converged to about 5%, except beside narrow peaks and in dips. Those at the Fermi level are averaged over about 0.1 eV, so beside a steep edge they take in its tail.", "The rest of the states lies in shells that aren't named, such as most elements' outer s, or in no orbital, as between the atoms. Most metals' empty p shells aren't projected on, so their neighbours' counts and shares take in part of that weight.", "The d shell of Y is wide enough to take in part of the neighbours' states, so its weight in the filled states and at the Fermi level can be too high.", "These states are calculated without spin–orbit coupling, which would split Sb 5p and Sn 5p."], "caution": "The crystal's structure or ground state is in some doubt; see the notes after the results.", "values": {"filled_shells": {"Y 4d": {"electrons_per_atom": 2.0, "centre_eV": -2.2, "lower_mark_eV": null, "upper_mark_eV": -0.4}, "Sn 5s": {"electrons_per_atom": 1.4, "centre_eV": -7.54, "lower_mark_eV": -8.0, "upper_mark_eV": -6.1}, "Sn 5p": {"electrons_per_atom": 3.2, "centre_eV": -2.06, "lower_mark_eV": -3.7, "upper_mark_eV": -1.0}, "Sb 5s": {"electrons_per_atom": 1.5, "centre_eV": -9.9, "lower_mark_eV": -10.1, "upper_mark_eV": -8.5}, "Sb 5p": {"electrons_per_atom": 3.8, "centre_eV": -3.07, "lower_mark_eV": -4.1, "upper_mark_eV": -1.6}}, "states_at_the_fermi_level_per_eV_per_atom": 0.6, "mean_states_per_eV_per_atom_in_ranges_from_the_fermi_level": {"−1.5 to 0 eV": 0.48, "−0.3 to 0 eV": 0.48, "0 to 0.3 eV": 0.75, "0 to 1.5 eV": 0.74}, "shares_at_the_fermi_level_percent": {"Y 4d": 87, "Sn 5p": 4, "Sb 5p": 1, "the rest": 7}, "states_at_the_fermi_level_per_eV_per_atom_of_its_element": {"Y 4d": 0.93, "Sn 5s": 0.005, "Sn 5p": 0.089, "Sb 5s": 0.005, "Sb 5p": 0.06}}, "structure": {"cell": {"a": 9.266, "c": 9.275}, "sites": [["Y", "16e", 0.0718, 0.1793, 0.305], ["Sn", "8d", 0.374, 0.25, 0.125], ["Sb", "4a", 0, 0, 0]], "relaxed_in": "r²SCAN", "starting_structure": "a calculated one from the Alexandria database"}, "ground_state": {"method": "r²SCAN", "program": "our DFT code", "energy_above_hull_meV_per_atom": 39, "magnetic_order": "ferromagnetic"}, "notes_on_the_results": {"notes": ["Part of Y 4d lies far down, among the s bands, which pull its lower mark down to −6.3 eV, so that isn't given as a value.", "Within 1.5 eV of the Fermi level the density of states, per eV and atom and averaged over about 0.1 eV, is highest (1.28) at the lower end of that range. Within 1.5 eV of the Fermi level it is lowest (0.056) at −0.40 eV.", "The remaining notes are on the crystal's structure and ground state.", "DFT often gives a metal weak moments that the real one lacks, so this one's may not be real."]}, "run_times": {"this_property": ["Our DFT code, r²SCAN single point with density of states (14 atoms, 6×6×6 k-mesh, 10×10×10 k-mesh for the density of states, spin-polarised): 2.4 min on 16 vCPUs (AMD EPYC)."]}}